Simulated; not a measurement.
{"formula": "Cs5Am2S4ICl8", "space_group": "Immm", "property": "magnetic ordering temperature, exchange couplings and magnons", "method": {"name": "r²SCAN+rVV10 fit to collinear orders' energies, with a classical Monte Carlo", "program": "The DFT code and UppASD 6.0.2", "known_error": "Our tests had too few crystals with such spins to give its error."}, "notes": ["The couplings are from the energies of collinear orders, with the relaxed crystal held. 10 runs were made, in cells of up to 40 atoms. The k-meshes have 18 to 32 points.", "The Curie–Weiss temperature is much rougher than an ordering temperature, and can have the wrong sign where couplings compete.", "With the same couplings, quantum spins S would have mean-field and Curie–Weiss temperatures (S + 1)/S times as large as these classical ones.", "The remaining notes are on the crystal's structure and ground state.", "Nearly all the compounds of Am from which the hull is built are copies of like elements' compounds, so a missing competing phase is likelier than usual.", "A partly filled 5f shell has several states in r²SCAN, and a calculation can end in one that is up to 0.1 eV per atom above the lowest, with another gap and another ranking of the magnetic orders. In our tests against measurement, r²SCAN bound trivalent americium too weakly, by about 0.8 eV for each Am atom, and tetravalent by 0.4. So it can make americium divalent where it really isn't.", "The ground state's moments on americium are the spins alone, without the orbital moments that spin–orbit coupling brings. In trivalent americium, the usual kind, the orbital moment cancels the spin, so americium may really have no moment.", "r²SCAN puts the filled 5f levels of americium too high and the empty ones too low, so the real gap may be much wider than r²SCAN's, as it was by 1.5 to 2 eV in our tests of three dioxides.", "r²SCAN+rVV10 can choose the wrong magnetic order, or give one to a crystal that really has none."], "caution": "Some of these results are doubtful; see the notes after them.", "values": {"neel_temperature_K": null}, "structure": {"cell": {"a": 7.361, "b": 10.492, "c": 17.371}, "sites": [["Cs", "2a", 0, 0, 0], ["Cs", "8l", 0, 0.2651, 0.3326], ["Am", "4j", 0.5, 0, 0.3862], ["S", "8n", 0.2499, 0.4044, 0], ["I", "2b", 0, 0.5, 0.5], ["Cl", "8l", 0, 0.2432, 0.1335], ["Cl", "8m", 0.2485, 0, 0.2746]], "relaxed_in": "r²SCAN+rVV10", "starting_structure": "a guess, made by putting other elements into another crystal's structure, with its cell estimated from like compounds, by learned potentials and a fit to DFT's volumes"}, "ground_state": {"method": "r²SCAN+rVV10", "program": "dft", "energy_above_hull_meV_per_atom": 36, "magnetic_order": "antiferromagnetic"}, "notes_on_the_results": {"notes": ["The fit is too poor for any of the figures below to be given as a value. Such a misfit comes from couplings of more than two spins, from orbitals that are filled differently in different orders, or from longer couplings than could be fitted.", "They are fitted to E = −Σ J e·e over pairs of unit vectors, so a positive J favours parallel spins. There are 3 couplings, out to 8.0 Å, which take in those of longer bonds. Of the couplings, 1 is too small to tell from none, and taken as none. The fit misses the energies by 5.7 meV per spin, where those energies span 39 meV per spin. The spins are Am 5.0 μB, by the orders' net moments. Spin–orbit coupling is left out, and the functional describes the f moments of Am badly, so what follows may be far from the truth.", "The chief couplings in meV, each with the first atom's number of such neighbours and how their spins lie: Am–Am +16.6 (1 at 3.95 Å, parallel), −8.7 (2 at 7.36 Å, opposed).", "All of one atom's couplings add up to: Am +34.0 meV. In such a sum each counts as positive where it favours this order. In the model, parallel spins lie 17 meV per spin above this order, with the structure held.", "In the model this order is stable against every small turn, so no spiral, canting or other order lies lower.", "In a classical Monte Carlo (UppASD) it orders at 4.6 K, against 132 K in mean field. Its couplings of over a twentieth of the strongest join the spins only into chains. The Monte Carlo's figure then rests on what little holds the order together, and on the shape of the sample that was simulated, so it isn't given as a value. Whether and where the real crystal orders would also depend on quantum fluctuations and on the anisotropy, which is left out. The Curie–Weiss temperature is −2.8 K for these classical spins.", "Magnons, by UppASD's linear spin-wave theory without anisotropy: their band is 20 meV wide, and long waves travel at 7.7 km/s in the fastest direction. The long waves' speed in the slowest direction couldn't be settled.", "The remaining notes are on the crystal's structure and ground state.", "The ground state's band edges weren't searched for again with spin–orbit coupling, so its gap with that may be too wide."]}, "run_times": {"this_property": ["r²SCAN+rVV10 single point, 10 runs (spin-polarised): from 32 s (40 atoms, 18 k-points) to 4.0 min (40 atoms, 25 k-points) on 16 vCPUs, summing to 20 min.", "UppASD, classical Heisenberg Monte Carlo temperature scan with the model's ground state and spin waves (4 spins and 6 couplings per cell, supercells of some thousands of spins): 16 s on 16 vCPUs (AMD EPYC).", "Together these used 5.4 vCPU-hours."]}}